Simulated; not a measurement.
{"formula": "Ti6Ni5Pd", "space_group": "C2/m", "property": "plasma frequency and Fermi velocity", "method": {"name": "r²SCAN", "program": "The DFT code and BoltzTraP2 26.3.1", "known_error": "In our tests on 28 metals, its plasma frequencies missed the measured ones by 13% in the median and were mostly too high, most of all in the magnets Fe and FeSn, at 1.7 and 2.6 times the measured."}, "notes": ["BoltzTraP2 interpolated the bands from 1837 irreducible k-points. The sums over the Fermi surface are at 300 K, without spin–orbit coupling. The plasma frequency is Drude's, unscreened. All electrons are taken to have one mean free path λ, which isn't calculated. Correlations that make electrons heavier are left out.", "These are the figures of the magnetic order that is given, and can change much with that order."], "caution": "The crystal's structure or ground state is in some doubt; see the notes after the results.", "structure": {"cell": {"a": 13.328, "b": 5.867, "c": 4.471, "beta": 109.36}, "sites": [["Ti", "4g", 0, 0.2436, 0], ["Ti", "8j", 0.1779, 0.2464, 0.7176], ["Ni", "2c", 0, 0, 0.5], ["Ni", "4i", 0.1579, 0, 0.2406], ["Ni", "4i", 0.3392, 0, 0.7586], ["Pd", "2d", 0, 0.5, 0.5]], "relaxed_in": "r²SCAN", "starting_structure": "a calculated one from the Alexandria database"}, "values": {"plasma_frequency_eV": 3.01, "rms_fermi_velocity_1e5_m_per_s": 2.61, "resistivity_times_mean_free_path_1e-16_ohm_m2": 15.2, "lowest_plasma_frequency_eV": 1.98, "highest_plasma_frequency_eV": 3.98, "resistivity_times_mean_free_path_along_best_axis_1e-16_ohm_m2": 9.23, "resistivity_times_mean_free_path_along_worst_axis_1e-16_ohm_m2": 31.8}, "ground_state": {"method": "r²SCAN", "program": "dft", "energy_above_hull_meV_per_atom": 50, "magnetic_order": "antiferromagnetic", "kind_of_order_is_decided_in_this_method": false}, "notes_on_the_results": {"notes": ["The plasma frequency is 3.98 eV along b, 2.73 at 20° from the normal to the ab plane and 1.98 at 20° from a, with a root mean square of 3.01. On their own k-mesh, these sums have 0.70 states per eV and atom at the Fermi level.", "The resistivity times λ is 9.23 × 10⁻¹⁶ Ω m² along b, 17.2 at 21° from the normal to the ab plane and 31.8 at 5° from [10−1], with a harmonic mean of 15.2.", "The remaining notes are on the crystal's structure and ground state.", "The crystal's relaxation began in space group Immm with 12 atoms in the primitive cell, and didn't keep that symmetry.", "The magnetic order is undecided, since the lowest states are too close to rank with confidence. DFT often gives a metal weak moments that the real one lacks, so this one's may not be real."]}, "run_times": {"this_property": ["r²SCAN single point with band energies, 10 runs (12 atoms, 576 k-points, spin-polarised): from 45 s to 72 s (both of those: bands at 367 k-points) on 16 vCPUs (AMD EPYC), summing to 9.4 min.", "BoltzTraP2, band interpolation and Boltzmann transport, 3 runs (12 atoms): from 5 s (18 bands, 242 irreducible k-points) to 16 s (20 bands, 1,837 irreducible k-points) on 4 vCPUs (AMD EPYC), summing to 27 s.", "Together these used 2.5 vCPU-hours."]}}